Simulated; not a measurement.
{"fragment": "Ti(CH3CH(CH2)O)(CH3CH(CH3)O)3", "formula": "TiC12H27O4", "face": "Ti₅Si₃(0001)", "about": "Part of a network of reactions for the thermal atomic layer deposition of Ti5Si3 on itself. The slab was cut from the crystal at rev-vdW-DF2's lattice (a = 7.444, c = 5.105 Å), and is 7.7 Å thick, with its lowest 53% of atoms held and Si and Ti outermost. In rev-vdW-DF2 it had the lowest surface energy of 13 endings of 3 low-index faces that aren't polar, each in its smallest cell, at chemical potentials midway between those of the film's equilibria with its two neighbouring solids. It's a magnet in rev-vdW-DF2, with up to 0.3 μB on an atom, and the learned potentials that proposed its structures take no spin. In rev-vdW-DF2's tests of this slab with Cl, CO and an adatom, a finer k-mesh than the energies' moved an energy of adsorption by up to 0.005 eV (0.2%), and more held layers by 0.08 eV (3.8%), where the percentages are of those energies' mean size. The moments lie in the slab's held underside, and the calculated crystal has none. They vary by a few μB a cell with the method and the k-mesh, at little cost in energy. r²SCAN+rVV10 would make the clean slab a stronger magnet, and 10 meV an atom lower than without spin, but that state isn't used.", "method": "Plane-wave PAW DFT. rev-vdW-DF2 made the structures and vibrations, from starts that learned potentials proposed, and r²SCAN+rVV10, optB88-vdW and RPBE are single points on those structures. optB88-vdW is close kin to rev-vdW-DF2, so their agreement shows little, and RPBE has no dispersion, so it binds large fragments too weakly. A star marks what is adsorbed. Each fragment is alone in its cell on a clean face, where a film that grows is crowded and rough. Energies are electronic, with no zero-point energy unless they say so. The slab is Ti54Si36, with its lowest 48 atoms held, in a cell of 1.44 nm² by 27.5 Å, with a dipole correction. Its k-mesh is 2×2 shifted for structures and 2×2 shifted for energies, which are extrapolated from a Gaussian smearing of 0.2 eV. Each energy had a search for lower electronic states. rev-vdW-DF2's also tested for a magnet, and the other methods have spin only where it found one. Free molecules and solids were relaxed in rev-vdW-DF2 too, in cells and meshes of their own, and each method has one cutoff for them and the slab. Atoms count as bonded within 1.22 times the sum of their covalent radii plus 0.1 Å, and hollows of different stacking aren't told apart. Wavenumbers are with the slab held still, so by the reduced mass the stretch of a bond to one of its atoms is too low, by up to about half where that atom is much the lighter.", "search": "The learned potential PET-MAD relaxed 112 starts, which were made by docking it at random sites. It then tried 96 changes to the lowest. Another learned potential relaxed 144 more starts. DFT relaxed 4 of the proposed structures.", "known_errors": ["Against 9 binding energies of H, O and small molecules on Ru, Rh and Ir, derived from measurements, the mean absolute error was 0.33 eV (29% of the mean size) in rev-vdW-DF2, 0.49 (43%) in r²SCAN+rVV10, 0.33 (29%) in optB88-vdW and 0.29 (25%) in RPBE. In rev-vdW-DF2, all of them were too strong. RPBE's error is mostly that of NH₃ and two alkanes, which it binds too weakly or not at all. In rev-vdW-DF2, 7 differences between them of over 0.2 eV (0.61 on average) were 25% off, and 100% had the right sign. So rev-vdW-DF2 missed our pass mark (0.2 eV and 25%, with differences under 50% off and 85% right in sign). Trends between faces are barely tested. No measured case had a halogen, a precursor or a large ligand, or was on Mo or a compound.", "In all 26 whole reactions that were checked against tabulated enthalpies (of metal halides, carbonyls and RuO₄), all four methods put the way from the gaseous precursor to the film too far uphill, by a mean 1.6 to 1.9 eV a molecule (47% to 57% of the mean size). Their spread doesn't show this error, and how it's shared among the steps is unknown.", "A random 75 early fragments were searched again, about three times as hard and from another seed. In rev-vdW-DF2 that found a state over 0.1 eV lower (3% of a mean formation energy) in 6 of them, by at most 0.8 eV. The larger ones among them had had about 50 to 65 starts on PET-MAD, where later ones have 112."], "first_starts_that_became_something_else_on_PET-MAD": {"Ti(CH3CH(CH2)O)(CH3CH(CH3)O)2* + CH3CH(CH3)O*": 20, "TiO(CH3CH(CH3)O)3* + CH3CHCH2*": 6, "Ti(CH3CH(CH3)O)3* + CH3CH(CH2)O*": 4, "TiO(CH3CH(CH3)O)2* + CH3CH(CH3)O* + CH3CHCH2*": 1, "others": 3}, "formation_energy_eV": {"reaction": "Ti(solid) + 12 CH4(g) + 4 H2O(g) → Ti(CH3CH(CH2)O)(CH3CH(CH3)O)3* + 14.5 H2(g)", "rev-vdW-DF2": 0.57, "r²SCAN+rVV10": 1.14, "optB88-vdW": -0.04, "RPBE": 6.45, "range": "6.49 eV, 317% of their mean size (1.18 eV without RPBE)", "signs": "differ"}, "in_rev-vdW-DF2": {"bonded": "Ti to 1 Si and 3 Ti; C to 3 Ti; H to 1 Ti; C to 1 Ti; O to 1 Ti (×3)", "bonds_to_the_slab_Å": {"Ti1–Si(s)": [2.44], "Ti1–Ti(s)": [3.08, 3.23, 3.23], "C2–Ti(s)": [2.39, 2.4, 2.49], "H4–Ti(s)": [2.12], "C5–Ti(s)": [2.62], "O11–Ti(s)": [1.96], "O22–Ti(s)": [1.93], "O33–Ti(s)": [2.08]}, "own_bonds_Å": {"C2–C5": 1.58, "C5–C7": 1.52, "Ti1–O11": 2.05, "C5–O11": 1.45, "C12–C16": 1.52, "C16–C18": 1.53, "Ti1–O22": 2.15, "C16–O22": 1.45, "C23–C27": 1.52, "C27–C29": 1.52, "Ti1–O33": 2.03, "C27–O33": 1.45, "C34–C38": 1.53, "C38–C40": 1.53, "Ti1–O44": 1.83, "C38–O44": 1.42}, "bader_charge_e": -1.35, "bader_charges_e": {"Ti1": 1.83, "C2": -0.52, "C5": 0.47, "C7": 0.03, "O11": -1.15, "C12": 0.01, "C16": 0.49, "C18": -0.01, "O22": -1.15, "C23": 0.01, "C27": 0.47, "C29": 0.01, "O33": -1.15, "C34": 0.03, "C38": 0.53, "C40": 0.01, "O44": -1.09}, "work_function_eV": {"clean": 4.54, "with_it": 3.41}, "d_band_centre_of_the_bonded_atoms_when_clean_eV": 0.95, "moment_of_the_cell_μB": {"clean": 1.9, "with_it": 2.18}, "largest_move_of_a_slab_atom_Å": 0.48, "wavenumbers_cm-1": "53 62 65 67 76 83 92 106 110 117 120 128 151 161 175 180 190 202 205 216 220 226 236 237 255 275 280 285 291 293 301 323 331 385 396 421 423 427 452 477 495 500 508 511 564 583 622 795 807 813 826 838 887 891 898 900 906 909 911 917 964 985 1030 1062 1074 1087 1097 1105 1108 1126 1136 1143 1144 1167 1206 1281 1290 1293 1302 1306 1306 1309 1310 1320 1326 1326 1346 1352 1353 1354 1364 1409 1417 1422 1422 1424 1426 1430 1433 1435 1440 1444 1449 1451 1458 2642 2662 2803 2864 2872 2888 2894 2899 2929 2933 2937 2940 2945 2969 2975 2996 2998 2999 3004 3004 3010 3011 3016 3017 3019 3029 3054", "poses_and_their_eV_above_it_on_the_structures_mesh": [["Ti to 1 Si and 3 Ti; C to 3 Ti; H to 1 Ti; C to 1 Ti; O to 1 Ti (×3)", 0.0], ["Ti to 1 Si and 3 Ti; C to 3 Ti; H to 1 Ti; C to 1 Ti; O to 1 Ti (×3)", 0.09], ["Ti to 1 Si and 4 Ti; C to 3 Ti; H to 1 Ti; C to 1 Ti; O to 1 Ti (×3)", 0.11], ["Ti to 1 Si and 2 Ti; C to 3 Ti; H to 1 Ti (×2); C to 1 Ti; O to 1 Ti (×2)", 0.16]], "structure_Å": "Ti1 0.00 0.00 1.93; C2 0.45 4.46 1.53; H3 -0.47 5.01 1.87; H4 1.27 5.18 1.83; C5 0.62 3.27 2.56; H6 1.66 3.31 2.93; C7 -0.36 3.37 3.71; H8 -1.39 3.41 3.32; H9 -0.28 2.51 4.39; H10 -0.17 4.30 4.27; O11 0.51 1.99 1.89; C12 -2.26 -3.35 3.33; H13 -2.23 -3.94 4.26; H14 -2.63 -3.98 2.52; H15 -2.96 -2.52 3.47; C16 -0.85 -2.86 3.01; H17 -0.47 -2.25 3.86; C18 0.09 -4.04 2.80; H19 0.23 -4.62 3.73; H20 -0.37 -4.75 2.07; H21 1.08 -3.72 2.45; O22 -0.82 -1.99 1.86; C23 3.42 -2.10 3.49; H24 2.70 -2.79 3.97; H25 3.84 -2.59 2.60; H26 4.24 -1.91 4.19; C27 2.74 -0.80 3.12; H28 3.49 -0.11 2.67; C29 2.10 -0.12 4.32; H30 2.85 0.09 5.09; H31 1.64 0.85 4.04; H32 1.32 -0.76 4.76; O33 1.74 -1.03 2.09; C34 -2.73 -0.20 5.03; H35 -2.16 -1.12 5.23; H36 -2.32 0.61 5.65; H37 -3.78 -0.37 5.33; C38 -2.65 0.19 3.56; H39 -3.08 -0.62 2.93; C40 -3.45 1.46 3.27; H41 -3.24 1.81 2.25; H42 -4.53 1.26 3.36; H43 -3.18 2.27 3.97; O44 -1.29 0.34 3.19; Ti(s) 0.38 2.59 0.04; Ti(s) -1.26 -2.02 -0.03; Ti(s) 2.03 -1.80 0.18; Si(s) 0.33 -0.05 -0.48; Ti(s) -1.16 5.35 -0.15; Ti(s) 1.86 5.32 -0.20"}, "doubts": ["Some of these results are doubtful; see the notes after them."], "notes_on_the_results": {"doubts": ["It has no spin in r²SCAN+rVV10, which would make the slab a stronger magnet. Its energy includes rev-vdW-DF2's change with spin less the clean slab's, of -0.01 eV.", "It had the program's warning on its electronic state: changed order, unconfirmed state."]}, "run_times": ["a search for a fragment's poses with the learned potential PET-MAD (134 atoms): 2,063 s on 16 vCPUs (AMD EPYC).", "relaxations with a learned potential, and not DFT (134 atoms): 48 s on one shared H100.", "rev-vdW-DF2 relaxation of a slab, 5 runs (90 to 134 atoms): 550 to 1,242 s each on 16 vCPUs (AMD EPYC, Intel Xeon).", "rev-vdW-DF2 single point on a slab, with a search for lower electronic states, 5 runs (90 to 134 atoms): 37 to 2,031 s each on 16 vCPUs (AMD EPYC, Intel Xeon).", "r²SCAN+rVV10 single point on a slab, with a search for lower electronic states, 2 runs (90 to 134 atoms): 142 to 184 s each on 16 vCPUs (AMD EPYC).", "optB88-vdW single point on a slab, with a search for lower electronic states, 2 runs (90 to 134 atoms): 834 to 1,345 s each on 16 vCPUs (AMD EPYC).", "RPBE single point on a slab, with a search for lower electronic states, 2 runs (90 to 134 atoms): 937 to 1,273 s each on 16 vCPUs (AMD EPYC).", "rev-vdW-DF2 force constants of an adsorbate by finite differences in the DFT code, 8 runs (134 atoms): 2,059 to 5,503 s each on 16 vCPUs (AMD EPYC, Intel Xeon)."]}